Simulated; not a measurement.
{"formula": "C15H11NS", "space_group": "Cmc2_1", "property": "refractive index and optical absorption", "method": {"name": "r²SCAN+rVV10 by independent particles, moved to HSE06's gap, without excitons, local fields, phonons or spin–orbit coupling", "program": "dft", "known_error": "In our tests on three crystals of molecules or rare-gas atoms the refractive index was 6 to 9% too high, partly because their relaxed cells are denser than the measured ones."}, "notes": ["Local fields, which are strong in a molecule or a molecular ion, would lower the index most along its bonds, and can halve the birefringence.", "The onsets rest on HSE06's gap, which is too narrow in such crystals, and leave out excitons, which lower a real edge and so take back much of that error, or reverse it. In our two tests, that gap lay 0.3 and 0.4 eV above the measured edge of absorption.", "Coordinates of k are in the reciprocal axes of the conventional cell.", "The remaining notes are on the crystal's structure and ground state.", "In a crystal of molecules, the gap in r²SCAN+rVV10 was typically 35 to 45% narrower than by G₀W₀ in our tests."], "structure": {"cell": {"a": 14.487, "b": 10.487, "c": 7.268}, "sites": [["C", "4a", 0, 0.0337, -0.0014], ["C", "4a", 0, 0.0814, 0.5], ["C", "4a", 0, 0.1719, 0.9932], ["C", "8b", 0.085, 0.2762, 0.5036], ["C", "8b", 0.0931, 0.3983, 0.4275], ["C", "8b", 0.1611, 0.2201, 0.588], ["C", "8b", 0.1776, 0.4616, 0.4342], ["C", "8b", 0.2459, 0.2823, 0.5896], ["C", "8b", 0.2543, 0.4026, 0.5114], ["H", "4a", 0, 0.2142, 0.1306], ["H", "8b", 0.0606, 0.208, 0.9199], ["H", "8b", 0.1535, 0.127, 0.6506], ["H", "8b", 0.1832, 0.4438, 0.8748], ["H", "8b", 0.1797, 0.0488, 0.0106], ["H", "8b", 0.1954, 0.2637, 0.1539], ["N", "4a", 0, 0.2097, 0.4912], ["S", "4a", 0, 0.4692, 0.3111]], "relaxed_in": "r²SCAN+rVV10", "starting_structure": "a measured one from the Crystallography Open Database"}, "values": {"refractive_index_at_long_wavelengths": 1.9, "electronic_permittivity": 3.62, "refractive_index_at_589_nm": 1.98, "refractive_index_at_589_nm_by_polarisation": {"along a": 2.13, "along b": 2.07, "along c": 1.69}, "birefringence_at_long_wavelengths": 0.37, "birefringence_at_589_nm": 0.439, "abbe_number": 16, "onset_of_direct_absorption_at_1_per_μm_eV": 3.61, "onset_above_band_gap_eV": 0.33, "onset_of_direct_absorption_at_10_per_μm_eV": 3.69, "direct_absorption_at_589_nm_per_μm": 0, "efficiency_of_an_ideal_solar_cell_0.5_μm_thick_by_direct_absorption_percent": 0.9}, "ground_state": {"method": "r²SCAN+rVV10", "program": "dft", "energy_above_hull_meV_per_atom": 261, "magnetic_order": "none"}, "notes_on_the_results": {"notes": ["Every transition is moved up by 0.75 eV, which makes the least direct gap 3.28 eV, as in HSE06. That is also its band gap.", "The transition across r²SCAN+rVV10's least direct gap, at the zone-boundary point k = (1, 0, 0), is forbidden or nearly so: its Kane energy 2|p|²/m is under 0.01 eV. The first transition at that point whose mean Kane energy is 1 eV or more lies 1.42 eV higher.", "Direct absorption that is under 1 per μm, but can still matter in a thick piece, begins at the least direct gap of 3.28 eV.", "The polarisations' onsets lie close together: their spread, from where one reaches 1 per μm to where all do, is 0.07 eV.", "Up to 10 eV, the mean ε₂, smoothed by 0.1 eV, has peaks of 6.4 at 4.8 eV, 5.2 at 6.1 eV, 2.3 at 7.8 eV and 2.0 at 8.4 eV."]}, "run_times": {"this_property": ["HSE06 single point with band energies (56 atoms, 36 k-points, bands at 4 k-points): 25 s on 32 vCPUs (AMD EPYC).", "r²SCAN+rVV10 single point with independent-particle optics (56 atoms, 36 k-points, 217 bands, k·p interpolation between the k-points): 39 s on 16 vCPUs (AMD EPYC).", "r²SCAN+rVV10 single point with independent-particle optics (56 atoms, 36 k-points, 1 k-point for the optics, 78 empty bands): 31 s on 16 vCPUs (AMD EPYC).", "Together these used 32 vCPU-minutes."]}}